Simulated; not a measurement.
{"material": "amorphous SiO₂/largely crystalline HfO₂ with an oxide layer of Sm, at 10.9×10¹⁴ cations/cm²", "family": "thinner and thicker dipole layers between amorphous silica and largely crystalline hafnia", "design": {"dopant": "Sm", "codopant": null, "share": 50, "cations": 12}, "added_cations_1e14_per_cm2": {"Sm": 10.88}, "method": "Learned potentials made this structure. NEP89 quenched the two films, and PET-MAD relaxed them, and then, with every mass set to 25 u, melted the middle of the stack at 5000 K, held it at 3200 K for 4.5 ps, cooled it to 1400 K in 9 ps and then to 100 K, and relaxed it. r²SCAN in our DFT code at 500 eV (PAW, Γ point, dipole correction) then relaxed it for up to 12 steps, towards 0.12 eV/Å. Atoms tagged 0 stayed where the potentials put them, and those tagged 2 moved as one body. The undoped stacks' and crystalline oxides' values were calculated beforehand in our DFT code, with the same PAW files. A threshold shift is the vacuum step of a blank, which is the same stack with a layer of HfO₂, less this stack's. The learned potential is poor for open 4f shells, so it melted Y in place of Sm, and only the DFT relaxation tells the two apart. There Sm is trivalent, with its 4f electrons held in the core, so their levels are left out of the gap. The blank's layer has as many cations as this one. What HSE06 adds to the blank is taken from a blank with eight. No cell was tested for whether bonds still join the silica to the hafnia.", "check_against_measurements": "At this dose the method failed its check. With La, Al and Y, mean shifts from the blank were 0.37 V off, where predicting no shift gives 0.29, though the three came out in the measured order. From the stack with no layer, which wasn't the check's zero, they were 0.20 V off. The measured values were interpolated or scaled from other doses, and the other elements and quantities are unchecked at this one. No measured shift was compared for Sm.", "limits": "There is no silicon channel, gate metal or fixed charge, and the layer was put at the interface by hand. The potentials have no explicit long-range electrostatics. PET-MAD's energies favour large dipoles more than r²SCAN's do, so it probably exaggerates differences between layers. The slab's free faces can set its gap. The melt's height is fixed by an assumed volume for each oxide, which the added thickness mostly repeats.", "note": "This is one small glass. Its step scatters from glass to glass by 0.6 to 1.2 V, depending on the layer, so only the mean of many is a prediction. A state's shares are as our DFT code divides it among the atoms, and another division would give other shares.", "caution": "Some of these results are doubtful; see the notes after them.", "zero_of_the_shifts": "The blank only adds HfO₂ to HfO₂, which should shift nothing, yet its vacuum step lies 0.41 ± 0.05 V from that of the stack with no layer, for an unknown cause. So the zero of these shifts is unsure by about that much, and those from the blank were mostly more negative than the measured ones.", "threshold_shift_of_all_cells_V": {"mean": -0.687, "standard_error": 0.083, "cells": 125, "mean_from_the_stack_with_no_layer": -0.275}, "r2SCAN": {"vacuum_step_hafnia_less_silica_eV": -1.542, "slab_gap_eV": 4.191, "highest_filled_state_shares": {"Si": 0.01, "O": 0.95, "Hf": 0.01, "Sm": 0.03}, "lowest_empty_state_shares": {"Si": 0.0, "O": 0.39, "Hf": 0.6, "Sm": 0.0}, "threshold_shift_V": -0.451, "largest_force_left_eV_per_angstrom": 0.691, "dopants": {"Sm": {"effective_coordination_number": 5.25, "oxygen_bond_angstrom": 2.335, "share_of_its_oxygens_on_Si": 0.33, "share_of_its_oxygens_on_Hf": 0.54}}, "Si_O_Si_bridges": 43, "oxygens_on_one_Si": 10, "O_O_bonds": 0}, "structure_from_the_learned_potentials": {"cell_angstrom": [10.5, 10.5, 31.0], "elements": "Si Si Si O O Si O Si O O O O O Si O Si O Si O O O Si O O Si O O O O O Si Si Si O Si Si O Si O O O O Si O Si O O O O O Si Si O O O Si Si O O O Si O O Si O O O O O O O O O O Hf O Hf Hf Hf O O Hf O O O O O O Hf Hf O Hf Hf O O Hf Hf O O Hf Hf Hf O O O Hf O Hf O Hf Hf O O O O O Hf O O Hf O O O O O O O O O O Hf O O O O O Hf O O Hf O O O Hf O O O Sm Sm O O Sm O Sm O O O Sm O Sm Sm O O Sm Sm Sm Sm O O Sm O O O O", "tags": "011111111000010101011101111100100011001111100111110000000001000010010111211122221121122112212122121221212111221211121122111121211211222121222221111111111111111111111111111111", "positions_angstrom": [[6.223, 4.49, 6.65], [6.408, 4.508, 9.746], [8.41, 2.43, 10.865], [4.912, 5.345, 12.956], [8.931, 5.36, 13.738], [1.424, 5.73, 10.785], [1.058, 4.721, 9.607], [10.422, 5.878, 13.385], [0.167, 5.878, 11.782], [4.187, 0.811, 6.0], [7.568, 8.087, 6.101], [6.368, 3.982, 8.178], [7.666, 4.291, 5.902], [3.529, 9.36, 12.422], [9.73, 7.758, 7.582], [4.035, 1.641, 12.043], [4.166, 2.169, 8.194], [6.276, 1.83, 14.247], [9.373, 4.705, 7.837], [9.068, 2.298, 12.298], [3.299, 0.408, 12.858], [0.905, 8.759, 13.31], [4.89, 8.663, 6.455], [3.033, 2.858, 12.163], [5.884, 9.312, 14.178], [7.019, 6.029, 10.118], [5.068, 9.056, 12.777], [6.668, 9.019, 10.602], [3.679, 10.112, 8.293], [10.27, 10.38, 7.31], [7.253, 10.229, 9.592], [9.988, 9.17, 8.324], [6.169, 7.696, 6.91], [6.127, 0.39, 8.475], [6.244, 7.506, 10.082], [4.386, 5.622, 11.444], [9.416, 6.224, 5.553], [9.2, 7.764, 6.048], [9.518, 3.081, 9.886], [2.765, 5.448, 11.675], [0.166, 7.401, 13.934], [1.79, 7.1, 10.082], [1.575, 8.653, 10.398], [8.571, 9.499, 9.001], [10.389, 3.931, 8.849], [4.855, 7.098, 10.866], [7.799, 0.984, 10.429], [7.161, 3.48, 10.72], [3.011, 9.246, 10.875], [7.319, 3.066, 14.387], [9.216, 4.729, 6.206], [3.746, 9.859, 6.673], [6.428, 7.874, 8.534], [5.076, 3.48, 6.045], [2.205, 9.547, 6.132], [0.645, 10.102, 5.977], [0.906, 2.618, 6.307], [0.977, 9.071, 8.944], [0.717, 1.18, 5.505], [4.869, 4.58, 10.299], [3.995, 2.358, 6.574], [5.842, 6.102, 6.612], [2.51, 2.918, 6.182], [4.596, 0.791, 8.956], [4.462, 1.083, 10.554], [0.59, 2.769, 7.927], [10.373, 3.712, 5.631], [0.568, 8.909, 11.692], [10.183, 8.895, 5.282], [5.526, 1.933, 15.684], [5.368, 2.016, 12.917], [2.526, 8.448, 13.328], [9.76, 4.551, 23.896], [4.475, 5.879, 22.016], [7.947, 4.856, 20.225], [2.689, 3.427, 19.981], [1.01, 0.416, 24.189], [6.259, 8.324, 25.286], [2.755, 3.078, 25.288], [6.259, 9.798, 23.897], [6.201, 6.145, 19.947], [9.857, 1.873, 21.642], [6.259, 1.826, 23.703], [1.073, 3.078, 21.873], [4.842, 9.619, 15.372], [4.507, 1.781, 25.661], [1.009, 1.786, 25.661], [6.51, 3.507, 20.477], [6.103, 1.785, 21.566], [9.759, 3.08, 25.289], [2.76, 9.801, 23.903], [9.774, 7.36, 21.44], [6.256, 3.077, 25.288], [1.064, 8.424, 21.833], [1.009, 7.034, 25.662], [9.762, 8.329, 25.29], [9.827, 1.772, 17.759], [2.76, 1.828, 23.703], [8.987, 7.11, 16.829], [4.509, 0.414, 24.188], [4.507, 5.663, 24.182], [1.053, 9.856, 20.364], [6.262, 7.075, 23.699], [4.572, 8.362, 21.32], [8.005, 1.782, 25.66], [2.595, 7.198, 18.043], [9.219, 10.335, 17.362], [2.797, 1.952, 21.552], [8.01, 7.032, 25.655], [1.008, 5.668, 24.186], [6.228, 7.298, 21.624], [1.005, 4.228, 25.715], [7.651, 1.804, 17.828], [0.335, 3.537, 18.688], [4.457, 7.356, 17.822], [4.508, 4.223, 25.709], [0.913, 4.484, 20.456], [1.713, 5.515, 17.304], [9.765, 1.831, 23.705], [2.76, 8.327, 25.288], [1.772, 8.676, 16.926], [9.345, 3.595, 20.879], [0.974, 0.562, 22.055], [8.042, 0.96, 21.982], [8.007, 4.224, 25.711], [8.023, 5.943, 22.003], [9.762, 9.801, 23.902], [7.866, 8.412, 21.297], [6.254, 5.446, 16.006], [6.258, 4.548, 23.896], [2.796, 7.258, 21.52], [9.972, 8.695, 19.87], [4.51, 7.03, 25.655], [2.758, 7.078, 23.701], [9.77, 7.08, 23.702], [6.191, 0.558, 20.045], [8.008, 5.663, 24.184], [0.991, 5.906, 22.006], [2.756, 4.551, 23.9], [8.009, 0.413, 24.188], [4.511, 9.471, 25.713], [8.008, 9.473, 25.714], [1.011, 9.477, 25.718], [4.512, 4.531, 20.226], [7.855, 4.916, 18.229], [2.726, 5.926, 19.956], [4.457, 3.115, 21.687], [6.448, 3.505, 17.063], [4.432, 9.847, 19.569], [4.259, 0.394, 17.67], [1.219, 1.31, 17.222], [2.864, 0.257, 16.062], [4.644, 3.99, 18.284], [2.994, 4.058, 13.883], [2.469, 8.485, 19.708], [0.53, 9.878, 14.381], [6.823, 8.032, 14.44], [9.48, 3.174, 14.149], [6.656, 9.023, 18.33], [6.787, 5.879, 14.076], [6.645, 6.905, 17.638], [9.602, 3.249, 16.336], [10.027, 0.907, 19.828], [2.452, 3.298, 17.623], [9.934, 5.236, 17.394], [6.297, 0.166, 16.895], [10.183, 8.816, 16.241], [2.647, 0.623, 20.05], [0.859, 4.718, 14.03], [8.143, 9.994, 19.613], [9.869, 5.958, 19.904], [4.454, 0.642, 22.087], [6.83, 0.236, 14.23], [2.863, 2.737, 15.529]]}, "structure_after_r2SCAN": {"cell_angstrom": [10.5, 10.5, 31.0], "elements": "Si Si Si O O Si O Si O O O O O Si O Si O Si O O O Si O O Si O O O O O Si Si Si O Si Si O Si O O O O Si O Si O O O O O Si Si O O O Si Si O O O Si O O Si O O O O O O O O O O Hf O Hf Hf Hf O O Hf O O O O O O Hf Hf O Hf Hf O O Hf Hf O O Hf Hf Hf O O O Hf O Hf O Hf Hf O O O O O Hf O O Hf O O O O O O O O O O Hf O O O O O Hf O O Hf O O O Hf O O O Sm Sm O O Sm O Sm O O O Sm O Sm Sm O O Sm Sm Sm Sm O O Sm O O O O", "tags": "011111111000010101011101111100100011001111100111110000000001000010010111211122221121122112212122121221212111221211121122111121211211222121222221111111111111111111111111111111", "positions_angstrom": [[6.223, 4.49, 6.65], [6.409, 4.499, 9.75], [8.41, 2.413, 10.84], [4.947, 5.422, 12.866], [8.96, 5.239, 13.82], [1.406, 5.673, 10.789], [1.083, 4.703, 9.571], [10.419, 5.77, 13.382], [0.129, 5.746, 11.772], [4.187, 0.811, 6.0], [7.568, 8.087, 6.101], [6.368, 3.982, 8.178], [7.666, 4.291, 5.902], [3.402, 9.355, 12.409], [9.73, 7.758, 7.582], [3.798, 1.661, 11.955], [4.166, 2.169, 8.194], [6.105, 1.918, 14.047], [9.373, 4.705, 7.837], [9.144, 2.235, 12.231], [3.211, 0.404, 12.888], [0.748, 8.71, 13.283], [4.89, 8.663, 6.455], [2.697, 2.787, 12.054], [5.794, 9.328, 13.951], [7.01, 6.024, 10.125], [4.951, 8.982, 12.599], [6.688, 8.995, 10.603], [3.679, 10.112, 8.293], [10.27, 10.38, 7.31], [7.249, 10.216, 9.593], [9.988, 9.17, 8.324], [6.169, 7.696, 6.91], [6.127, 0.39, 8.475], [6.23, 7.495, 10.068], [4.387, 5.648, 11.377], [9.416, 6.224, 5.553], [9.2, 7.764, 6.048], [9.502, 3.07, 9.854], [2.771, 5.414, 11.645], [0.026, 7.335, 13.863], [1.71, 7.08, 10.132], [1.476, 8.627, 10.41], [8.571, 9.499, 9.001], [10.389, 3.931, 8.849], [4.785, 7.101, 10.726], [7.769, 0.972, 10.438], [7.165, 3.466, 10.717], [2.882, 9.263, 10.882], [7.208, 3.063, 14.082], [9.216, 4.729, 6.206], [3.746, 9.859, 6.673], [6.428, 7.874, 8.534], [5.076, 3.48, 6.045], [2.205, 9.547, 6.132], [0.645, 10.102, 5.977], [0.906, 2.618, 6.307], [0.977, 9.071, 8.944], [0.717, 1.18, 5.505], [4.862, 4.555, 10.277], [3.995, 2.358, 6.574], [5.842, 6.102, 6.612], [2.51, 2.918, 6.182], [4.596, 0.791, 8.956], [4.362, 1.056, 10.549], [0.59, 2.769, 7.927], [10.373, 3.712, 5.631], [0.439, 8.869, 11.676], [10.183, 8.895, 5.282], [5.263, 1.956, 15.442], [5.043, 2.243, 12.845], [2.384, 8.493, 13.358], [8.876, 4.314, 23.85], [3.605, 5.676, 21.992], [7.093, 4.644, 20.218], [1.874, 3.205, 20.009], [0.127, 0.179, 24.143], [5.376, 8.088, 25.24], [1.872, 2.841, 25.242], [5.376, 9.561, 23.85], [5.31, 5.947, 19.921], [9.006, 1.643, 21.582], [5.375, 1.589, 23.657], [0.212, 2.827, 21.836], [4.677, 9.468, 15.124], [3.624, 1.544, 25.615], [0.126, 1.549, 25.615], [5.636, 3.299, 20.415], [5.206, 1.555, 21.515], [8.875, 2.843, 25.242], [1.877, 9.564, 23.856], [8.918, 7.128, 21.419], [5.372, 2.84, 25.242], [0.205, 8.205, 21.814], [0.126, 6.797, 25.616], [8.879, 8.092, 25.244], [9.092, 1.531, 17.678], [1.876, 1.592, 23.656], [7.957, 6.705, 16.406], [3.625, 0.177, 24.142], [3.623, 5.426, 24.135], [0.193, 9.61, 20.311], [5.379, 6.838, 23.653], [3.691, 8.159, 21.214], [7.121, 1.545, 25.613], [1.656, 6.815, 18.05], [8.297, 10.176, 17.007], [1.943, 1.679, 21.499], [7.126, 6.794, 25.609], [0.125, 5.431, 24.139], [5.332, 7.118, 21.603], [0.122, 3.991, 25.668], [7.013, 1.656, 18.0], [-0.473, 3.181, 18.723], [3.472, 7.345, 17.701], [3.624, 3.986, 25.663], [0.079, 4.246, 20.442], [0.979, 5.07, 17.358], [8.882, 1.594, 23.658], [1.876, 8.09, 25.242], [0.464, 7.902, 16.971], [8.466, 3.376, 20.877], [0.118, 0.325, 22.005], [7.171, 0.721, 21.878], [7.124, 3.987, 25.664], [7.139, 5.709, 21.966], [8.878, 9.564, 23.855], [6.972, 8.177, 21.292], [5.438, 5.178, 15.848], [5.375, 4.311, 23.85], [1.933, 7.077, 21.488], [9.086, 8.465, 19.877], [3.627, 6.792, 25.608], [1.874, 6.841, 23.655], [8.886, 6.843, 23.656], [5.193, 0.381, 19.971], [7.124, 5.426, 24.137], [0.098, 5.677, 21.977], [1.872, 4.314, 23.853], [7.125, 0.176, 24.142], [3.628, 9.234, 25.667], [7.124, 9.236, 25.668], [0.128, 9.24, 25.672], [3.657, 4.34, 20.268], [7.025, 4.799, 18.224], [1.854, 5.685, 19.985], [3.6, 2.889, 21.698], [5.62, 3.302, 17.197], [3.554, 9.559, 19.142], [3.594, 0.453, 17.361], [0.461, 1.056, 16.918], [2.34, 0.275, 15.514], [3.802, 3.936, 18.326], [3.102, 3.975, 13.856], [1.548, 8.218, 19.633], [0.305, 9.827, 14.328], [6.932, 8.216, 14.246], [9.506, 2.999, 14.174], [5.821, 8.838, 18.255], [6.742, 5.822, 14.258], [5.639, 6.671, 17.571], [8.885, 3.073, 16.352], [9.252, 0.663, 19.744], [1.719, 2.919, 17.641], [9.168, 5.056, 17.381], [5.885, 0.032, 16.725], [9.201, 8.545, 15.825], [1.774, 0.404, 19.944], [0.93, 4.713, 14.047], [7.238, 9.854, 19.693], [9.04, 5.722, 19.857], [3.568, 0.426, 22.074], [6.575, 0.317, 13.938], [2.327, 2.526, 15.369]]}, "notes_on_the_results": {"known_limit": "Where our DFT code holds a lanthanide's 4f shell in the core, it uses pslibrary's PAW files with an added f projector. That projector was set by agreement with VASP, so a repeat in VASP isn't wholly independent. "}, "run_times": ["melt and quench of 2 cells with the learned potential PET-MAD, 64 runs (174 atoms): 2,109 to 6,602 s each on 4 vCPUs (AMD EPYC, Intel Xeon).", "r²SCAN relaxation in our DFT code, 126 runs (174 atoms): 210 to 1,578 s each on 16 vCPUs (AMD EPYC, Intel Xeon).", "HSE06 single point in our DFT code, 4 runs (174 atoms): 785 to 1,140 s each on 16 vCPUs (AMD EPYC, Intel Xeon)."]}